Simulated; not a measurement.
{"formula": "Sr2Au4ZnIn3", "space_group": "P-4m2", "property": "Mössbauer parameters", "of": {"nucleus": "197Au"}, "method": {"name": "r²SCAN", "program": "dft", "known_error": "Those of linear gold(I) were 11 to 38% too small, and those of square-planar gold(III) up to 1.9 mm/s off, most of all where the measured one is near zero."}, "notes": ["Spin–orbit coupling is left out, which can move the gradients at and beside Au and In. In our tests it moved some heavy elements' by next to nothing, and Bi's in Bi₂Se₃ by over half.", "Where the asymmetry is near 1, the signs and Vzz's axis say little.", "The line was fitted to shifts from −1.47 to +2.45 mm/s, so one outside that range may be further off."], "caution": "Some of these results are doubtful; see the notes after them.", "values": {"sites": {"Au1": {"isomer_shift_mm_per_s": null, "quadrupole_splitting_mm_per_s": 0.22, "Vzz_1e21_V_per_m2": 2.04, "asymmetry": 0, "Vzz_axis": "along c"}, "Au2": {"isomer_shift_mm_per_s": null, "quadrupole_splitting_mm_per_s": 0.16}, "Au3": {"isomer_shift_mm_per_s": null, "quadrupole_splitting_mm_per_s": 0.98, "Vzz_1e21_V_per_m2": 8.15, "asymmetry": 0.94, "Vzz_axis": "at right angles to c"}}}, "structure": {"cell": {"a": 4.744, "c": 10.806}, "sites": [["Sr", "2g", 0, 0.5, 0.2483], ["Au", "1a", 0, 0, 0], ["Au", "1b", 0.5, 0.5, 0], ["Au", "2g", 0, 0.5, 0.621], ["Zn", "1c", 0.5, 0.5, 0.5], ["In", "1d", 0, 0, 0.5], ["In", "2g", 0, 0.5, 0.8711]], "relaxed_in": "r²SCAN", "starting_structure": "a calculated one from the Alexandria database"}, "ground_state": {"method": "r²SCAN", "program": "dft", "energy_above_hull_meV_per_atom": 42, "magnetic_order": "none"}, "notes_on_the_results": {"notes": ["The parameters are for atoms at rest. Velocities are for the γ ray of 77.3 keV. The splitting has the sign of eQVzz, for the ground level's tabulated quadrupole moment Q of +547 mb (Stone, IAEA, INDC(NDS)-0833, 2021). A site's number counts its element's sites in the structure's order.", "At Au1 the isomer shift comes out as +3.65 mm/s.", "At Au1, a coarser mesh of k-points changes the quadrupole splitting by 0.05 mm/s.", "At Au2 the isomer shift comes out as +3.59 mm/s.", "At Au2, a coarser mesh of k-points changes the quadrupole splitting by 0.05 mm/s.", "So its gradient, in 10²¹ V/m², isn't given as a value: Vzz = +1.53 along c and η = 0.", "At Au3 the isomer shift comes out as +4.48 mm/s.", "By Löwdin's projections in the DFT code, Au1's d orbitals hold 9.67 electrons, and dxy + dx²−y² − (dxz + dyz)/2 − dz² is 0.00, with z along the axis of Vzz; Au2's d orbitals hold 9.67 electrons, and dxy + dx²−y² − (dxz + dyz)/2 − dz² is 0.00, with z along the axis of Vzz; Au3's d orbitals hold 9.67 electrons, and dxy + dx²−y² − (dxz + dyz)/2 − dz² is −0.03, with z along the axis of Vzz. These counts move charge from anions to cations, so they compare only between sites with like neighbours, and to about 0.03 electron. A positive imbalance makes Vzz more positive, but uneven p orbitals, which aren't counted, often outweigh it.", "The isomer shift is against a source in Pt, from the density at the nucleus by a straight line that is fitted to the measured shifts of 12 sites. It misses those by nearly a fifth of their range, so the shift isn't given as a value."]}, "run_times": {"this_property": ["r²SCAN single point with electric field gradients (10 atoms, 1,620 k-points): 3.0 min on 4 vCPUs (Intel Xeon).", "r²SCAN single point with electric field gradients on a coarser k-mesh as a check (10 atoms, 768 k-points): 93 s on 4 vCPUs (Intel Xeon).", "r²SCAN single point (10 atoms, 384 k-points): 50 s on 4 vCPUs (AMD EPYC).", "Together these used 21 vCPU-minutes."]}}